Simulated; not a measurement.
{"formula": "Sr3TeSe2", "space_group": "Immm", "property": "Seebeck coefficient against doping and temperature", "of": {"carriers": "holes"}, "method": {"name": "Boltzmann equation at a constant relaxation time, on r²SCAN's bands with spin–orbit coupling and without rVV10", "program": "The DFT code and BoltzTraP2 26.3.1", "known_error": "In our only tests with gaps over 1 eV in r²SCAN, on three oxides and TiCoSb, whose gaps reach 2.2 eV, it fell short of all 14 measured coefficients, typically by a third."}, "notes": ["BoltzTraP2 interpolated the bands from 310 k-points that symmetry leaves distinct, and misses further points near the edges by about 1 meV.", "Each mass is that of one parabolic band with as many holes and the same conductivity or Seebeck coefficient.", "The values without an axis are for grains of all orientations side by side.", "While one sign of carrier conducts, the coefficient depends on how the relaxation time changes with energy, and not on its length. The second set of values has scattering in proportion to the density of states, which in doped crystals missed measurements by more, nearly always falling short, and sometimes had the wrong sign.", "Doping only moves the Fermi level in the static crystal's bands, which is crude at 10²¹ per cm³. Phonon drag and polarons are left out, and whether the crystal can be so doped or so heated isn't calculated.", "The remaining notes are on the crystal's structure and ground state.", "The gap in r²SCAN+rVV10 is typically 20 to 30% too narrow, by our tests.", "With spin–orbit coupling a gap in r²SCAN+rVV10 is usually too narrow, so it needn't be nearer the real one than the gap without."], "caution": "The crystal's structure or ground state is in some doubt; see the notes after the results.", "structure": {"cell": {"a": 4.504, "b": 6.409, "c": 13.557}, "sites": [["Sr", "2a", 0, 0, 0], ["Sr", "4i", 0, 0, 0.3231], ["Te", "2d", 0.5, 0, 0.5], ["Se", "4j", 0.5, 0, 0.1651]], "relaxed_in": "r²SCAN+rVV10", "starting_structure": "a calculated one from the Alexandria database"}, "values": {"net_doping_per_cm3": [1e+18, 1e+19, 1e+20, 1e+21], "seebeck_coefficient_microvolt_per_K": {"300 K": [422, 234, 102, 36], "600 K": [550, 355, 185, 72], "900 K": [628, 431, 246, 104]}, "seebeck_coefficient_with_scattering_by_density_of_states_microvolt_per_K": {"300 K": [345, 160, 37, -1], "600 K": [454, 260, 96, 9], "900 K": [525, 328, 148, 26]}, "seebeck_coefficient_by_axis_microvolt_per_K": {"a": {"300 K": [416, 227, 90, 40], "600 K": [536, 341, 173, 81], "900 K": [619, 422, 240, 113]}, "b": {"300 K": [426, 240, 117, 39], "600 K": [568, 374, 203, 78], "900 K": [647, 450, 263, 114]}, "c": {"300 K": [431, 244, 114, 26], "600 K": [560, 365, 190, 50], "900 K": [625, 427, 238, 73]}}, "conductivity_over_relaxation_time_1e18_per_ohm_m_s": {"300 K": [0.049, 0.47, 3.8, 27], "600 K": [0.039, 0.38, 3.5, 25], "900 K": [0.033, 0.33, 3.1, 23]}, "conductivity_over_relaxation_time_by_axis_1e18_per_ohm_m_s": {"a": {"300 K": [0.08, 0.77, 5.7, 34], "600 K": [0.059, 0.58, 5.0, 33], "900 K": [0.047, 0.47, 4.3, 32]}, "b": {"300 K": [0.032, 0.31, 2.7, 24], "600 K": [0.028, 0.28, 2.7, 23], "900 K": [0.026, 0.26, 2.5, 21]}, "c": {"300 K": [0.034, 0.33, 3.0, 21], "600 K": [0.03, 0.29, 2.8, 19], "900 K": [0.026, 0.25, 2.4, 16]}}, "fermi_level_below_the_valence_band_top_eV": {"300 K": [-0.06, 0.01, 0.11, 0.34], "600 K": [-0.19, -0.07, 0.08, 0.32], "900 K": [-0.35, -0.17, 0.02, 0.29]}, "conductivity_mass_in_electron_masses": {"300 K": [0.58, 0.6, 0.74, 1.1], "600 K": [0.72, 0.73, 0.81, 1.1], "900 K": [0.86, 0.86, 0.91, 1.2]}, "seebeck_mass_in_electron_masses": {"300 K": [0.57, 0.59, 0.8, 1.2], "600 K": [0.77, 0.79, 0.91, 1.2], "900 K": [0.94, 0.95, 1.0, 1.3]}, "highest_power_factor_over_relaxation_time_1e10_W_per_m_K2_s": {"300 K": 4.6, "600 K": 15, "900 K": 26}, "doping_at_that_power_factor_per_cm3": {"300 K": 3e+20, "600 K": 4e+20, "900 K": 6e+20}, "seebeck_coefficient_at_that_power_factor_microvolt_per_K": {"300 K": 71, "600 K": 112, "900 K": 134}, "with_a_coefficient_of_at_least_100_microvolt_per_K": {"highest_power_factor_over_relaxation_time_1e10_W_per_m_K2_s": {"300 K": 4.0}, "doping_at_that_power_factor_per_cm3": {"300 K": 1e+20}, "seebeck_coefficient_at_that_power_factor_microvolt_per_K": {"300 K": 101}}, "gap_of_these_bands_eV": 2.14}, "ground_state": {"method": "r²SCAN+rVV10", "program": "dft", "energy_above_hull_meV_per_atom": 22, "magnetic_order": "none"}, "notes_on_the_results": {"notes": ["The bands have a gap of 2.14 eV, against a gap of 2.30 eV without spin–orbit coupling.", "Within 0.3 eV of their top, the valence bands have maxima at Γ (one valley) and at Γ (one valley, 0.12 eV lower).", "The highest power factor is sought among the dopings of 10¹⁷ to 10²¹ per cm³ that give the coefficient the carriers' own sign, and leave the Fermi level within 0.5 eV of the gap. At 300 K its coefficient is under 100 μV/K in size, so the carriers' own conduction of heat would leave a poor thermoelectric.", "The remaining notes are on the crystal's structure and ground state.", "Another structure of this formula, one from OQMD in space group P-3m1, lies 7 meV per atom below the crystal."]}, "run_times": {"this_property": ["r²SCAN single point, 2 runs (6 atoms): 6 s (48 k-points) and 11 s (192 k-points) on 4 vCPUs (AMD EPYC).", "r²SCAN single point with band energies, 3 runs (6 atoms, 48 k-points): from 7 s (bands at 10 k-points) to 10 s (bands at 32 k-points) on 4 vCPUs (AMD EPYC), summing to 25 s.", "r²SCAN+SOC single point with band energies, 3 runs (6 atoms, 48 k-points): from 20 s (bands at 42 k-points) to 27 s (bands at 133 k-points) on 16 vCPUs (Intel Xeon), summing to 73 s.", "BoltzTraP2, band interpolation and Boltzmann transport (6 atoms, 7 bands, 310 irreducible k-points): 3 s on 4 vCPUs (AMD EPYC).", "BoltzTraP2, band interpolation and search for valleys (6 atoms, 7 bands, 310 irreducible k-points): 2 s on 4 vCPUs (AMD EPYC).", "Together these used 23 vCPU-minutes."]}}